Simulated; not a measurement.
{"formula": "Pb2TcF8", "space_group": "C2/m", "property": "magnetic ground state among collinear orders", "method": {"name": "r²SCAN", "program": "dft", "known_error": "On insulators without a U in our tests, it told rightly whether a magnet has a net moment or is an antiferromagnet in 124 of 135, missed measured ordered moments by 0.4 μB on average, and gave an order to 9 of 22 that really have none. Its competing phases and elements may have used any of our builds. Put on one zero, their energies agreed within 0.13 meV per atom in nine of ten, but about one magnetic run in fifty ended in another state."}, "notes": ["The moments are spins alone, and a site's is that within a sphere whose radius is about 0.4 of its atom's shortest bond. That holds only a third to three quarters of a 4d or 5d ion's spin.", "A label such as F1 counts that element's sites, in the structure's order.", "The values with spin–orbit coupling rest on a further run, with no atom moved and the spins started along c. All the others leave it out."], "caution": "Some of these results are doubtful; see the notes after them.", "structure": {"cell": {"a": 10.436, "b": 7.655, "c": 4.773, "beta": 108.97}, "sites": [["Pb", "4i", 0.3429, 0, 0.6547], ["Tc", "2a", 0, 0, 0], ["F", "4i", 0.12, 0, 0.7686], ["F", "4i", 0.4182, 0, 0.1849], ["F", "8j", 0.1171, 0.1793, 0.2474]], "relaxed_in": "r²SCAN", "starting_structure": "a calculated one from the Alexandria database"}, "values": {"magnetic_order": "antiferromagnetic", "kind_of_order_is_decided_in_this_method": true, "net_moment_μB_per_formula_unit": 0.0, "site_moments_μB": {"Tc": [1.7, -1.7], "F1": [0.08, -0.08], "F3": [0.06, -0.06]}, "with_spin_orbit": {"sizes_of_spin_moments_μB": {"Tc": 1.7}}, "without_it_on_the_same_k_points": {"sizes_of_spin_moments_μB": {"Tc": 1.7}}, "list_of_orders": [{"order": "the ground state's order (spins opposed in all of the Tc–Tc pairs at 4.77 Å and none at 6.47 Å)", "energy_meV_per_magnetic_atom": -1.0}, {"order": "spins opposed in none of the Tc–Tc pairs at 4.77 Å and all at 6.47 Å", "energy_meV_per_magnetic_atom": -0.9}, {"order": "spins opposed in all of the Tc–Tc pairs at 4.77 Å and half at 6.47 Å", "energy_meV_per_magnetic_atom": -0.9}, {"order": "spins opposed in none of the Tc–Tc pairs at 4.77 Å and half at 6.47 Å", "energy_meV_per_magnetic_atom": -0.6}, {"order": "parallel spins", "energy_meV_per_magnetic_atom": 0}]}, "ground_state": {"method": "r²SCAN", "program": "dft", "energy_above_hull_meV_per_atom": 0}, "notes_on_the_results": {"notes": ["By their coarse meshes of k-points, the list's energies can be several meV off.", "Spins are opposed in all of the Tc–Tc pairs at 4.77 Å and in none at 6.47 Å. The spins form alternating (001) layers, 4.5 Å apart.", "This is the lowest state found from seven collinear starts. The list's distances and energies, per Tc, are from rougher runs with fewer k-points, on the structure relaxed from parallel spins. With the full k-points, and relaxed only where that promised a gain, this state lies 1.0 meV per Tc below parallel spins. Relaxing this order promised next to no gain, so its structure is the one to which the parallel start relaxed. The list leaves out further states, from −0.5 up.", "Without a U, the gap in r²SCAN of a compound with moments on an open d shell can be several times too narrow."]}}